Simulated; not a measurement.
{"formula": "Mo2BC", "space_group": "Cmcm", "property": "Raman spectrum", "method": {"name": "harmonic modes at Γ, from force constants by perturbation theory in r²SCAN", "program": "The DFT code, with our own scripts for the modes and their symmetries", "known_error": "In our tests on 8 metals, half of 23 measured Raman lines were met within 2.1%, but three were 13 to 15% off."}, "notes": ["Only a few kinds of bond are examined in naming a mode's motion, so it may also stretch others.", "The lines' areas aren't calculated.", "The k-points can move a metal's low modes far: in our tests a denser mesh raised one by half in one metal, and made a large imaginary one real in another."], "caution": "Some of these results are doubtful; see the notes after them.", "structure": {"cell": {"a": 3.098, "b": 17.408, "c": 3.065}, "sites": [["Mo", "4c", 0, 0.0718, 0.25], ["Mo", "4c", 0, 0.3153, 0.25], ["B", "4c", 0, 0.4716, 0.25], ["C", "4c", 0, 0.1914, 0.25]], "relaxed_in": "r²SCAN", "starting_structure": "a calculated one from the Materials Project"}, "values": {"lines_allowed_by_symmetry": 12, "strongest_line_cm-1": null, "strongest_line_percent_of_area": null, "strongest_line_efficiency_1e-9_per_cm_per_sr": null, "total_efficiency_1e-9_per_cm_per_sr": null, "lines": [{"frequency_cm-1": 151, "symmetry": "B1g", "kinetic_energy_and_motion": "Mo 93%"}, {"frequency_cm-1": 156, "symmetry": "B3g", "kinetic_energy_and_motion": "Mo 93%"}, {"frequency_cm-1": 189, "symmetry": "B1g", "kinetic_energy_and_motion": "Mo 100%"}, {"frequency_cm-1": 191, "symmetry": "Ag", "kinetic_energy_and_motion": "Mo 100%"}, {"frequency_cm-1": 241, "symmetry": "B3g", "kinetic_energy_and_motion": "Mo 98%"}, {"frequency_cm-1": 271, "symmetry": "Ag", "kinetic_energy_and_motion": "Mo 96%"}, {"frequency_cm-1": 475, "symmetry": "B3g", "kinetic_energy_and_motion": "C 92%"}, {"frequency_cm-1": 475, "symmetry": "B1g", "kinetic_energy_and_motion": "C 91%"}, {"frequency_cm-1": 571, "symmetry": "B1g", "kinetic_energy_and_motion": "B 97%"}, {"frequency_cm-1": 591, "symmetry": "Ag", "kinetic_energy_and_motion": "B 100%; stretches B–B"}, {"frequency_cm-1": 676, "symmetry": "Ag", "kinetic_energy_and_motion": "C 96%"}, {"frequency_cm-1": 762, "symmetry": "B3g", "kinetic_energy_and_motion": "B 99%; stretches B–B"}], "optical_modes_by_where_symmetry_allows_them": {"Raman": "4Ag + 4B1g + 4B3g", "infrared": "3B1u + 3B2u + 3B3u"}}, "ground_state": {"method": "r²SCAN", "program": "dft", "energy_above_hull_meV_per_atom": 63, "magnetic_order": "none"}, "notes_on_the_results": {"notes": ["In r²SCAN the crystal has no gap, so any laser would be in resonance.", "A separate calculation of its harmonic spectrum, by frozen waves, found no imaginary mode at its own wavevectors."]}, "run_times": {"this_property": ["r²SCAN DFPT Γ-point phonons with their ground state (8 atoms, 1,056 k-points): 7.9 min on 16 vCPUs (AMD EPYC)."]}}